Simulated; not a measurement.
{"subject": "Diffusion of one Ta adatom at an A step (with a square microfacet) of Re(0001)", "series": ["Adatoms at an A step (with a square microfacet) of Re(0001), in which the adatom changes", "Ta adatoms at an A step (with a square microfacet) of metals' close-packed faces, in which the substrate's metal changes"], "substrate": "The cell has Re₁₀₈ and one adatom, in 8.25 × 19.58 Å at 90°, and is 24.9 Å high. It was cut from the hcp crystal (a = 2.752 Å in r²SCAN+rVV10, and r²SCAN+rVV10's c/a of 1.618), with close-packed rows along x, and its lowest 54 atoms are held. The slab is the vicinal (1 0 -1 8) face, whose straight steps have no kinks and lie only four or five rows apart. The clean slab was relaxed in each semilocal method, also from one random shake, which found nothing lower by over 0.02 eV. No other reconstruction was tried, whatever the real face does.", "method": {"r²SCAN+rVV10": "Plane-wave PAW in the DFT code, with a cutoff of 450 eV (the middle of a smooth one), 4 × 2 k-points shifted off Γ, Gaussian smearing of 0.15 eV extrapolated to zero, and a dipole correction. Sites and saddles were run without spin, unless a test of each found a lower magnetic state. Each site and saddle is converged to 0.03 eV/Å on DFT's own forces, and each saddle's DFT curvature along its path is negative or nearly zero, unless a doubt says otherwise. Forces had an SCF tolerance of 1e-6 eV an atom, which is looser than the default. Each energy had the default, and the program's search for lower electronic states.", "PBEsol": "Converged in the same way at its own lattice constant (-0.0%), with a cutoff of 420 eV. Its points began at r²SCAN+rVV10's, and it had no search of its own for other sites or paths.", "RPBE": "Converged in the same way at its own lattice constant (+1.2%), with a cutoff of 420 eV. Its points began at r²SCAN+rVV10's, and it had no search of its own for other sites or paths.", "search": "The learned potential PET-MAD-S v1.6.0, corrected to this case's 46 r²SCAN+rVV10 points, proposed the structures. From 17 unlike places it found 6 sites and traced 4 paths between sites, and 2 exchanges with one surface atom, of which DFT followed the lowest if it came within about 0.6 eV of the hops. Every energy here is DFT's, but which sites a saddle joins, and the stability of each point in other directions, rest on that corrected potential.", "left_out": "The energies have no zero-point or thermal part, and no spin–orbit coupling. The cell is neutral, and the surface has no defects but those named."}, "known_errors": ["Against 5 measured barriers along steps, r²SCAN+rVV10's median error is 35% (0.27 eV), and against 10 measured Ehrlich–Schwoebel barriers it is 0.15 eV (120% of their mean size), with 0.68 eV the worst. PBEsol's are 39% and 136%, and RPBE's 30% and 98%. Always guessing the median measured value would err by 18% and 0.05 eV (44%), so both miss our marks. It was noticed afterwards that one measured descent probably counts from a trap at the step's brink. Counted so, r²SCAN+rVV10's median error falls to 0.10 eV (85%), which still misses. Real steps have kinks, at which descent can be easier. On flat faces, mostly of metals, r²SCAN+rVV10's barriers have a median error of 26% against 87 measurements, which misses our mark of 20%.", "Against 26 measured adsorption energies of metal atoms, nearly all on metals, r²SCAN+rVV10's median error is 26% (0.53 eV; always guessing the measured median gives 15%), and it binds too strongly in 21. That misses our mark of 10%.", "A harder search from other starts, begun on another potential, was made for 7 random cases of this sort (1 slower one had not ended, and may do worse). It changed none of 27 barriers by over 0.03 eV, and 1 more had a value in only one of the searches. Rearranged structures are only met by chance, and it met one over 0.1 eV below the usual search's lowest in none of those cases.", "In 4 random cases at steps, one more layer with a finer k-mesh and more vacuum changed barriers by a mean of 0.02 eV (4% of their mean size) and at most 0.05 eV, and adsorption energies by a mean of 0.01 eV (1% or less of their mean size) and at most 0.01 eV. It changed one case's Ehrlich–Schwoebel barriers by more, from +0.09 to -0.06 eV by a hop, and from -0.07 to -0.16 by exchange. Wider terraces weren't tried. "], "meanings": "An adsorption energy is from the clean slab and the free atom, and is negative where the atom binds. The terrace's hop runs along the step, between the first and second rows behind the edge's own. A barrier for descending counts from the lowest site at the brink, or from the terrace's if the brink has none. An Ehrlich–Schwoebel barrier is the descent's saddle less that of the terrace's hop. In an exchange the adatom takes the place of an atom of the edge, and pushes it out to the step's foot. Exchange on the terrace and along the foot isn't covered, though on some (100) faces it is the terrace's easier move.", "energies_eV": {"barrier for hopping along the step's foot": {"r²SCAN+rVV10": 0.587, "PBEsol": 0.629, "RPBE": 0.593}, "barrier for descending by a hop": {"r²SCAN+rVV10": 1.108, "PBEsol": 1.125, "RPBE": 1.039}, "Ehrlich–Schwoebel barrier, by a hop": {"r²SCAN+rVV10": 1.024, "PBEsol": 1.002, "RPBE": 0.905}, "barrier for descending by exchange": {"r²SCAN+rVV10": 0.586, "PBEsol": 0.614, "RPBE": 0.64}, "Ehrlich–Schwoebel barrier, by exchange": {"r²SCAN+rVV10": 0.502, "PBEsol": 0.491, "RPBE": 0.506}, "energy at the step's foot, from the terrace": {"r²SCAN+rVV10": -1.298}, "adsorption energy at the step's foot": {"r²SCAN+rVV10": -8.714, "PBEsol": -9.31, "RPBE": -7.806}}, "agreement_between_methods": ["The barrier for hopping along the step's foot spans 0.042 eV among these 3 methods, or 7% of their mean size.", "The adsorption energy at the step's foot spans 1.504 eV among these 3 methods, or 17% of their mean size.", "Of descent by a hop and descent by exchange, descent by exchange is lower in r²SCAN+rVV10, PBEsol and RPBE.", "They agree on the sign of each energy that more than one of them gives."], "rates_per_second": {"about": "At 25, 100, 250 and 400 °C, for crossing one copy of that saddle from the site that its barrier counts from, by transition-state theory with no tunnelling or recrossing. Every method takes r²SCAN+rVV10's prefactors, which treat the adatom alone, on a held slab, as a quantum harmonic oscillator. The prefactors haven't been checked against measurements, and an error of 0.1 eV in a barrier changes a rate 49-fold at 25 °C and 5.6-fold at 400 °C.", "hopping on the terrace": {"prefactor": "2.0e12, 2.0e12, 2.0e12, 2.0e12 (from vibrations of 2.5, 2.7 and 5.8 THz at the site, and 3.4 and 5.7 THz across the saddle)", "r²SCAN+rVV10": "3.7e6, 5.3e7, 1.1e9, 5.8e9", "PBEsol": "4.3e6, 6.0e7, 1.2e9, 6.2e9", "RPBE": "7.5e6, 9.2e7, 1.6e9, 7.9e9", "fastest_over_slowest": "2, 1.8, 1.5, 1.4"}, "hopping along the step's foot": {"prefactor": "2.9e12, 2.9e12, 2.9e12, 2.9e12 (from vibrations of 2.9, 3.1 and 4.6 THz at the site, and 2.7 and 5.2 THz across the saddle)", "r²SCAN+rVV10": "3.5e2, 3.5e4, 6.5e6, 1.2e8", "PBEsol": "6.9e1, 9.4e3, 2.6e6, 5.7e7", "RPBE": "2.8e2, 2.9e4, 5.7e6, 1.1e8", "fastest_over_slowest": "5.1, 3.7, 2.5, 2.1"}, "descending by a hop": {"prefactor": "2.2e12, 2.2e12, 2.2e12, 2.2e12 (from vibrations of 2.5, 2.7 and 5.6 THz at the site, and 3.1 and 5.4 THz across the saddle)", "r²SCAN+rVV10": "4.2e-7, 2.4e-3, 4.7e1, 1.1e4", "PBEsol": "2.2e-7, 1.4e-3, 3.2e1, 8.4e3", "RPBE": "6.1e-6, 2.1e-2, 2.2e2, 3.7e4", "fastest_over_slowest": "28, 15, 6.7, 4.4"}, "descending by exchange": {"prefactor": "2.0e12, 2.0e12, 2.0e12, 2.0e12 (assumed to be that for hopping on the terrace, so these rates may be tenfold off or more)", "r²SCAN+rVV10": "2.5e2, 2.4e4, 4.5e6, 8.2e7", "PBEsol": "8.3e1, 1.0e4, 2.4e6, 5.0e7", "RPBE": "3.0e1, 4.5e3, 1.4e6, 3.2e7", "fastest_over_slowest": "8.2, 5.4, 3.3, 2.5"}}, "sites_and_saddles_in_r²SCAN+rVV10": {"terrace site": {"nearest_neighbours_A": "1 Re at 2.47, 2 Re at 2.49", "distance_beyond_the_edge's_row_A": -3.17, "height_over_the_edge's_row_A": 2.01, "most_displaced_atom_of_the_slab": "Re, by 0.11 Å", "adatom's_Bader_charge_e": 0.63, "adatom's_Hirshfeld_moment_muB": 0.0, "change_in_the_work_function_eV": -0.44, "atoms_around_the_adatom_A": "Ta 0.00 0.00 0.00; Re 0.00 -1.17 -2.18; Re 1.42 1.26 -1.62; Re -1.41 1.26 -1.62; Re -2.74 -1.07 -2.21; Re 2.74 -1.07 -2.21; Re 0.00 3.52 -1.26; Re 0.00 0.91 -3.85"}, "saddle on the terrace": {"nearest_neighbours_A": "1 Re at 2.41, 1 Re at 2.42, 1 Re at 2.80", "distance_beyond_the_edge's_row_A": -3.55, "height_over_the_edge's_row_A": 1.97, "most_displaced_atom_of_the_slab": "Re, by 0.20 Å", "adatom's_Bader_charge_e": 0.58, "adatom's_Hirshfeld_moment_muB": 0.0, "change_in_the_work_function_eV": -0.44, "adatom's_rough_share_of_the_motion_along_the_path": 0.9, "atoms_around_the_adatom_A": "Ta 0.00 0.00 0.00; Re 0.56 1.78 -1.53; Re -0.93 -0.80 -2.09; Re 1.87 -0.72 -1.96; Re -2.20 1.56 -1.50; Re 3.31 1.58 -1.59; Re -0.86 1.28 -3.74; Re 0.53 -3.04 -2.67"}, "site at the brink": {"energy_over_the_terrace_site_eV": 0.255, "nearest_neighbours_A": "1 Re at 2.46, 2 Re at 2.49", "distance_beyond_the_edge's_row_A": -0.71, "height_over_the_edge's_row_A": 1.91, "most_displaced_atom_of_the_slab": "Re, by 0.17 Å", "adatom's_Bader_charge_e": 0.59, "adatom's_Hirshfeld_moment_muB": 0.0, "change_in_the_work_function_eV": -0.35, "atoms_around_the_adatom_A": "Ta 0.00 0.00 0.00; Re 0.00 -1.26 -2.12; Re 1.52 1.12 -1.62; Re -1.52 1.12 -1.62; Re 2.73 -1.16 -2.16; Re -2.73 -1.16 -2.16; Re 0.00 0.82 -3.80"}, "saddle of the descent by a hop": {"energy_over_the_terrace_site_eV": 1.363, "nearest_neighbours_A": "2 Re at 2.37", "distance_beyond_the_edge's_row_A": 0.96, "height_over_the_edge's_row_A": 1.59, "most_displaced_atom_of_the_slab": "Re, by 0.13 Å", "adatom's_Bader_charge_e": 0.52, "adatom's_Hirshfeld_moment_muB": 0.0, "change_in_the_work_function_eV": -0.39, "adatom's_rough_share_of_the_motion_along_the_path": 0.93, "atoms_around_the_adatom_A": "Ta 0.00 0.00 0.00; Re 1.48 -0.65 -1.74; Re -1.48 -0.64 -1.74; Re 0.00 -2.92 -2.15; Re 1.38 1.51 -3.36; Re -1.38 1.51 -3.36; Re 0.00 -0.88 -3.90"}, "saddle of the descent by exchange": {"energy_over_the_terrace_site_eV": 0.841, "nearest_neighbours_A": "1 Re at 2.48, 1 Re at 2.50, 1 Re at 2.66, 1 Re at 2.78", "distance_beyond_the_edge's_row_A": -0.66, "height_over_the_edge's_row_A": 1.28, "most_displaced_atom_of_the_slab": "Re, by 1.35 Å, with its neighbours 1 Re at 2.41, 1 Re at 2.45, 1 Ta at 2.50, 1 Re at 2.61, 1 Re at 2.74 Å", "adatom's_Bader_charge_e": 0.64, "adatom's_Hirshfeld_moment_muB": 0.0, "change_in_the_work_function_eV": -0.21, "adatom's_rough_share_of_the_motion_along_the_path": 0.28, "atoms_around_the_adatom_A": "Ta 0.00 0.00 0.00; Re 1.18 -1.54 -1.54; Re -1.10 1.98 -1.04; Re -1.65 -1.44 -1.52; Re 2.39 0.94 -1.07; Re 1.06 0.62 -3.15; Re -3.21 0.74 -1.00; Re -1.64 0.63 -3.22; Re -0.28 -1.68 -3.78"}, "site at the step's foot": {"energy_over_the_terrace_site_eV": -1.298, "nearest_neighbours_A": "2 Re at 2.55, 2 Re at 2.58, 1 Re at 3.00", "distance_beyond_the_edge's_row_A": 1.93, "height_over_the_edge's_row_A": 0.05, "most_displaced_atom_of_the_slab": "Re, by 0.27 Å", "adatom's_Bader_charge_e": 0.75, "adatom's_Hirshfeld_moment_muB": 0.0, "change_in_the_work_function_eV": -0.09, "atoms_around_the_adatom_A": "Ta 0.00 0.00 0.00; Re 1.45 0.18 -2.10; Re -1.45 0.18 -2.10; Re 1.48 -2.09 -0.36; Re -1.48 -2.09 -0.36; Re 0.00 2.52 -1.62; Re 0.00 -2.14 -2.55; Re 2.74 2.51 -1.68; Re -2.74 2.51 -1.68"}, "saddle along the step's foot": {"energy_over_the_terrace_site_eV": -0.711, "nearest_neighbours_A": "1 Re at 2.43, 1 Re at 2.66, 2 Re at 2.71", "distance_beyond_the_edge's_row_A": 2.67, "height_over_the_edge's_row_A": -0.13, "most_displaced_atom_of_the_slab": "Re, by 0.31 Å", "adatom's_Bader_charge_e": 0.77, "adatom's_Hirshfeld_moment_muB": 0.0, "change_in_the_work_function_eV": -0.18, "adatom's_rough_share_of_the_motion_along_the_path": 0.88, "atoms_around_the_adatom_A": "Ta 0.00 0.00 0.00; Re 0.00 -0.66 -2.34; Re 0.00 -2.63 -0.41; Re -1.39 1.72 -1.56; Re 1.40 1.72 -1.56; Re -2.77 -0.56 -1.98; Re 2.78 -0.56 -1.98; Re -2.70 -2.61 -0.46; Re 2.71 -2.61 -0.46; Re 0.00 3.99 -1.13; Re -1.40 -2.94 -2.64; Re 1.40 -2.94 -2.64"}}, "clean_surface": {"work_function_eV": {"r²SCAN+rVV10": 4.76, "PBEsol": 4.76, "RPBE": 4.5}}, "free_atom": {"moment_muB": {"r²SCAN+rVV10": 3.0, "PBEsol": 3.0, "RPBE": 3.0}}, "run_times": ["r²SCAN+rVV10 relaxation of a bulk metal in the DFT code (2 atoms): 15 s on 8 vCPUs (AMD EPYC).", "r²SCAN+rVV10 relaxation of a clean slab (108 atoms): 1,430 s on 16 vCPUs (Intel Xeon).", "search for sites and paths on the learned potential PET-MAD-S v1.6.0 (109 atoms): 713 s on 8 vCPUs (Intel Xeon).", "r²SCAN+rVV10 single points that steer the search in the DFT code, 5 runs (109 atoms): 18 to 33 s each on one H100.", "search for sites and paths on the learned potential PET-MAD-S v1.6.0, corrected to the DFT points so far, 4 runs (109 atoms): 279 to 539 s each on 8 vCPUs (AMD EPYC, Intel Xeon).", "r²SCAN+rVV10 points that settle a minimum, and its search for lower states, in the DFT code, 5 runs (109 atoms): 75 to 82 s each on one H100.", "r²SCAN+rVV10 points that settle a saddle, and its search for lower states, in the DFT code, 4 runs (109 atoms): 74 to 114 s each on one H100.", "r²SCAN+rVV10 single point of a clean slab, with the search for lower states, in the DFT code (108 atoms): 2,062 s on 16 vCPUs (Intel Xeon).", "r²SCAN+rVV10 states of a free atom in the DFT code (1 atoms): 49 s on 8 vCPUs (AMD EPYC).", "r²SCAN+rVV10 single points for the adatom's vibrations in the DFT code, 6 runs (109 atoms): 32 to 35 s each on one H100.", "PBEsol relaxation of a bulk metal in the DFT code (2 atoms): 9 s on 8 vCPUs (AMD EPYC).", "PBEsol relaxation of a clean slab, 2 runs (108 atoms): 100 to 880 s each on 16 vCPUs (Intel Xeon 6975P-C).", "PBEsol single point of a clean slab, with the search for lower states, in the DFT code (108 atoms): 758 s on 16 vCPUs (Intel Xeon).", "PBEsol states of a free atom in the DFT code (1 atoms): 16 s on 8 vCPUs (AMD EPYC).", "PBEsol points that settle a minimum, and its search for lower states, in the DFT code, 3 runs (109 atoms): 43 to 45 s each on one H100.", "PBEsol points that settle a saddle, and its search for lower states, in the DFT code, 4 runs (109 atoms): 47 to 54 s each on one H100.", "RPBE relaxation of a bulk metal in the DFT code (2 atoms): 8 s on 8 vCPUs (AMD EPYC).", "RPBE relaxation of a clean slab, 2 runs (108 atoms): 94 to 1,008 s each on 16 vCPUs (Intel Xeon, Intel Xeon 6975P-C).", "RPBE single point of a clean slab, with the search for lower states, in the DFT code (108 atoms): 627 s on 16 vCPUs (Intel Xeon).", "RPBE states of a free atom in the DFT code (1 atoms): 17 s on 8 vCPUs (AMD EPYC).", "RPBE points that settle a minimum, and its search for lower states, in the DFT code, 3 runs (109 atoms): 42 to 51 s each on one H100.", "RPBE points that settle a saddle, and its search for lower states, in the DFT code, 4 runs (109 atoms): 47 to 64 s each on one H100."]}